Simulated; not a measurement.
{"formula": "Y8CN3S3", "space_group": "R-3m", "property": "orbital make-up of the electronic states", "method": {"name": "r²SCAN, with Löwdin's projections of the states", "program": "our DFT code", "known_error": "In our tests on 61 crystals, our DFT code and VASP agreed within 0.05 eV on a centre and 1 point on a share nine times in ten, but another choice of orbitals often changes a share by 10 to 60% of itself, and typically moves a centre by 0.1 eV, or by 0.3 for an early metal's d and 0.7 for a metal's p."}, "notes": ["Our DFT code projects the states on free atoms' orbitals, made orthogonal by Löwdin's method, and our own script averages over energy, so counts and shares are approximate.", "A shell's centre is the mean energy of the middle 80% of its filled states, over all its element's atoms, and its marks are the means around their 10% and 90% points. Its count includes its share of the bonds, so a formally empty shell has one too.", "What a shell has below the lowest energy that is counted, as in the 2s bands of N, O and F, is left out, so its count can be short.", "Energies are from the Fermi level, and states are counted down to −12 eV. A shell may have gaps between its marks, so its centre is a mean and needn't be a level. Weight in a distant band can pull a mark far out, and the centre too.", "Densities of states are of both spins, and are converged to about 5%, except beside narrow peaks and in dips. Those at the Fermi level are averaged over about 0.1 eV, so beside a steep edge they take in its tail.", "The rest of the states lies in shells that aren't named, such as most elements' outer s, or in no orbital, as between the atoms. Most metals' empty p shells aren't projected on, so their neighbours' counts and shares take in part of that weight.", "The d shell of Y is wide enough to take in part of the neighbours' states, so its weight in the filled states and at the Fermi level can be too high."], "structure": {"cell": {"a": 7.245, "c": 18.627}, "sites": [["Y", "6c", 0, 0, 0.2642], ["Y", "18h", 0.1655, 0.8345, 0.5954], ["C", "3a", 0, 0, 0], ["N", "9e", 0.5, 0, 0], ["S", "9d", 0.5, 0, 0.5]], "relaxed_in": "r²SCAN", "starting_structure": "a calculated one from the Alexandria database"}, "values": {"filled_shells": {"Y 4d": {"electrons_per_atom": 1.7, "centre_eV": -3.04, "lower_mark_eV": -5.8, "upper_mark_eV": -0.4}, "C 2p": {"electrons_per_atom": 3.3, "centre_eV": -2.31, "lower_mark_eV": -2.8, "upper_mark_eV": -2.0}, "N 2p": {"electrons_per_atom": 4.2, "centre_eV": -3.65, "lower_mark_eV": -4.5, "upper_mark_eV": -3.1}, "S 3p": {"electrons_per_atom": 4.7, "centre_eV": -4.94, "lower_mark_eV": -5.9, "upper_mark_eV": -3.5}}, "states_at_the_fermi_level_per_eV_per_atom": 0.33, "mean_states_per_eV_per_atom_in_ranges_from_the_fermi_level": {"−1.5 to 0 eV": 0.22, "−0.3 to 0 eV": 0.28, "0 to 0.3 eV": 0.41, "0 to 1.5 eV": 0.33}, "shares_at_the_fermi_level_percent": {"Y 4d": 88, "S 3p": 4, "N 2p": 3, "C 2p": 1, "the rest": 5}, "states_at_the_fermi_level_per_eV_per_atom_of_its_element": {"Y 4d": 0.54, "C 2p": 0.037, "N 2p": 0.056, "S 3p": 0.058}}, "ground_state": {"method": "r²SCAN", "program": "our DFT code", "energy_above_hull_meV_per_atom": 26, "magnetic_order": "none"}, "notes_on_the_results": {"notes": ["Within 1.5 eV of the Fermi level the density of states, per eV and atom and averaged over about 0.1 eV, is highest (0.47) at −0.60 eV. Unaveraged, it is under 0.002, as in a gap or a very light band, from about −2.02 to −1.32 eV."]}, "run_times": {"this_property": ["Our DFT code, r²SCAN single point with density of states (15 atoms, 6×6×6 k-mesh, 11×11×11 k-mesh for the density of states): 25 s on 16 vCPUs (AMD EPYC)."]}}